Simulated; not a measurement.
{"formula": "Cs2SnI6", "space_group": "Fm-3m", "property": "an insulator's quasiparticle gap, as photoemission measures it", "method": {"name": "G₀W₀, starting from the crystal as relaxed in r²SCAN+rVV10", "program": "dft", "settings": {"start": "PBE"}, "in_general": "One step of many-body perturbation theory corrects a starting functional's band edges for screened exchange and correlation. Excitons, phonons and spin–orbit coupling, which usually lower absorption edges, are left out. Started from r²SCAN it averaged 0.1 eV above 24 simple solids' measured gaps, and started from HSE06 0.3, scattering by 0.2. From r²SCAN, shallow filled d levels left gaps too narrow, by 1.4 eV in CuCl and 0.5 in ZnO, probably partly because our basis is incomplete. The DFT code calculates the quasiparticle levels. Our own scripts extrapolate them in plane waves and k-points, interpolate the corrections onto the crystal's denser bands, and for heavy atoms may estimate spin–orbit coupling from its effect in r²SCAN."}, "values": {"band_gap_by_G₀W₀_from_PBE_in_eV": null, "least_direct_gap_by_G₀W₀_from_PBE_in_eV": null, "excess_of_the_least_direct_gap_over_the_band_gap_by_G₀W₀_from_PBE_in_eV": null}, "structure": {"cell": {"a": 11.613}, "sites": [["Cs", "8c", 0.25, 0.25, 0.25], ["Sn", "4a", 0, 0, 0], ["I", "24e", 0.2474, 0, 0]], "relaxed_in": "r²SCAN+rVV10", "starting_structure": "a measured one from the Crystallography Open Database"}, "notes_on_the_results": {"notes": ["G₀W₀ from PBE: no result, since PBE leaves this crystal with no gap, or one under 0.1 eV, and so would screen it as a metal. It counts as no value, but on 16 k-points and with nothing extrapolated, the start's gap was 0.03 eV, and G₀W₀'s was 0.95."]}, "run_times": {"this_calculation": ["G₀W₀@PBE quasiparticle energies with their ground state (9 atoms, 16 k-points, 956 bands, 100 eV screening cutoff): 4.8 min on 4 vCPUs (Intel Xeon)."]}}